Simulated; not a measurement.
{"formula": "GaAl3O6", "space_group": "R-3", "property": "Seebeck coefficient against doping and temperature", "of": {"carriers": "electrons"}, "method": {"name": "Boltzmann equation at a constant relaxation time, on r²SCAN's bands with spin–orbit coupling", "program": "The DFT code and BoltzTraP2 26.3.1", "known_error": "In our only tests with gaps over 1 eV in r²SCAN, on three oxides and TiCoSb, whose gaps reach 2.2 eV, it fell short of all 14 measured coefficients, typically by a third. Our checks add no k-points between the lines that a note describes, so a value can occasionally be off by several times what they show, above all where many bands cross near an edge, as in a supercell."}, "notes": ["Each mass is that of one parabolic band with as many electrons and the same conductivity or Seebeck coefficient.", "The values without an axis are for grains of all orientations side by side.", "While one sign of carrier conducts, the coefficient depends on how the relaxation time changes with energy, and not on its length. The second set of values has scattering in proportion to the density of states, which in doped crystals missed measurements by more, nearly always falling short, and sometimes had the wrong sign.", "The highest power factor is sought among the dopings of 10¹⁷ to 10²¹ per cm³ that give the coefficient the carriers' own sign, and leave the Fermi level within 0.5 eV of the gap.", "Doping only moves the Fermi level in the static crystal's bands, which is crude at 10²¹ per cm³. Phonon drag and polarons are left out, and whether the crystal can be so doped or so heated isn't calculated.", "The remaining notes are on the crystal's structure and ground state.", "The gap in r²SCAN is typically 20 to 30% too narrow, by our tests."], "caution": "Some of these results are doubtful; see the notes after them.", "values": {"net_doping_per_cm3": [1e+18, 1e+19, 1e+20, 1e+21], "seebeck_coefficient_microvolt_per_K": {"300 K": [-373, -185, -55, null], "600 K": [-463, -269, -103, null], "900 K": [-517, -320, -142, null]}, "seebeck_coefficient_with_scattering_by_density_of_states_microvolt_per_K": {"300 K": [-328, -145, -33, null], "600 K": [-415, -223, -68, null], "900 K": [-466, -271, -99, null]}, "seebeck_coefficient_by_axis_microvolt_per_K": {"a": {"300 K": [-373, -185, -55, null], "600 K": [-463, -269, -103, null], "900 K": [-517, -321, -142, null]}, "c": {"300 K": [-373, -185, -55, null], "600 K": [-463, -268, -103, null], "900 K": [-516, -320, -141, null]}}, "conductivity_over_relaxation_time_1e18_per_ohm_m_s": {"300 K": [0.071, 0.7, 6.6, null], "600 K": [0.068, 0.68, 6.5, null], "900 K": [0.066, 0.66, 6.3, null]}, "conductivity_over_relaxation_time_by_axis_1e18_per_ohm_m_s": {"a": {"300 K": [0.072, 0.71, 6.7, null], "600 K": [0.07, 0.69, 6.6, null], "900 K": [0.067, 0.67, 6.4, null]}, "c": {"300 K": [0.068, 0.68, 6.3, null], "600 K": [0.066, 0.66, 6.2, null], "900 K": [0.064, 0.63, 6.1, null]}}, "fermi_level_above_the_conduction_band_bottom_eV": {"300 K": [-0.05, 0.03, 0.19, null], "600 K": [-0.15, -0.02, 0.18, null], "900 K": [-0.27, -0.09, 0.16, null]}, "conductivity_mass_in_electron_masses": {"300 K": [0.4, 0.4, 0.43, null], "600 K": [0.41, 0.41, 0.43, null], "900 K": [0.43, 0.43, 0.45, null]}, "seebeck_mass_in_electron_masses": {"300 K": [0.39, 0.39, 0.4, null], "600 K": [0.39, 0.4, 0.4, null], "900 K": [0.4, 0.4, 0.41, null]}, "highest_power_factor_over_relaxation_time_1e10_W_per_m_K2_s": {"300 K": 2.6, "600 K": 7.1, "900 K": 13}, "doping_at_that_power_factor_per_cm3": {"300 K": 2e+19, "600 K": 6e+19, "900 K": 1e+20}, "seebeck_coefficient_at_that_power_factor_microvolt_per_K": {"300 K": -131, "600 K": -133, "900 K": -137}, "gap_of_these_bands_eV": 5.82}, "structure": {"cell": {"a": 4.816, "c": 26.233}, "sites": [["Ga", "6c", 0, 0, 0.0722], ["Al", "6c", 0, 0, 0.1751], ["Al", "6c", 0, 0, 0.3246], ["Al", "6c", 0, 0, 0.4272], ["O", "18f", 0.0011, 0.3114, 0.1259], ["O", "18f", 0.0115, 0.7051, 0.3746]], "relaxed_in": "r²SCAN", "starting_structure": "an ordered model of a disordered alloy, made by putting other elements into a structure from the Materials Project or the Crystallography Open Database and relaxing it with the learned potential PET-OMat"}, "ground_state": {"method": "r²SCAN", "program": "dft", "energy_above_hull_meV_per_atom": 13, "magnetic_order": "none"}, "notes_on_the_results": {"notes": ["The bands have a gap of 5.82 eV, against a gap of 5.83 eV without spin–orbit coupling.", "Within 0.3 eV of their bottom, the conduction bands have minima at Γ (one valley).", "The sums count the calculated bands' states within 1.2 eV of the band edges, with BoltzTraP2's limit on the Fermi function's argument (fd._FD_XMAX) set to 60. For the second set, our script finds the mean squared velocity at each energy in bins of 0.005 meV, on up to eight randomly shifted k-meshes.", "BoltzTraP2 interpolated the bands from 562 k-points that symmetry leaves distinct, and misses further points near the edges by about 1 meV. The crystal's lattice planes lie up to 8.7 Å apart, so each k-point near a band edge was put on a line of 16 across the zone, at right angles to those planes. As a check, the sums were repeated with lines of half as many, and with a Fourier series that is smoother from one line to the next, each time with other random shifts. That changes the given tables of Seebeck coefficients and conductivities by 1% or less, with a coefficient's size taken as at least 86 μV/K and at most 500.", "A null Seebeck coefficient at one doping is where the Fermi level would lie over 0.5 eV beyond the gap, which wasn't calculated."]}, "run_times": {"this_property": ["r²SCAN+SOC single point with band energies, 5 runs (20 atoms, 50 k-points): from 10 s (bands at 19 k-points) to 69 s (bands at 207 k-points) on 16 vCPUs, summing to 2.7 min.", "BoltzTraP2, band interpolation and Boltzmann transport, 3 runs (20 atoms, 13 bands): from 44 s (334 irreducible k-points) to 63 s (562 irreducible k-points) on 4 vCPUs (AMD EPYC), summing to 2.8 min.", "BoltzTraP2, band interpolation and search for valleys (20 atoms, 13 bands, 154 irreducible k-points): 5 s on 4 vCPUs (AMD EPYC).", "Together these used 55 vCPU-minutes."]}}